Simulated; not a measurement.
{"formula": "YIr", "space_group": "Pm-3m", "property": "orbital make-up of the electronic states", "method": {"name": "r²SCAN, with Löwdin's projections of the states", "program": "our DFT code", "known_error": "In our tests on 61 crystals, our DFT code and VASP agreed within 0.05 eV on a centre and 1 point on a share nine times in ten, but another choice of orbitals often changes a share by 10 to 60% of itself, and typically moves a centre by 0.1 eV, or by 0.3 for an early metal's d and 0.7 for a metal's p."}, "notes": ["Our DFT code projects the states on free atoms' orbitals, made orthogonal by Löwdin's method, and our own script averages over energy, so counts and shares are approximate.", "A shell's centre is the mean energy of the middle 80% of its filled states, over all its element's atoms, and its marks are the means around their 10% and 90% points. Its count includes its share of the bonds, so a formally empty shell has one too.", "Energies are from the Fermi level, and states are counted down to −12 eV, or −17 for Y 4d. A shell may have gaps between its marks, so its centre is a mean and needn't be a level. Weight in a distant band can pull a mark far out, and the centre too.", "Densities of states are of both spins, and are converged to about 5%, except beside narrow peaks and in dips. Those at the Fermi level are averaged over about 0.1 eV, so beside a steep edge they take in its tail.", "The rest of the states lies in shells that aren't named, such as most elements' outer s, or in no orbital, as between the atoms. Most metals' empty p shells aren't projected on, so their neighbours' counts and shares take in part of that weight.", "The d shell of Y is wide enough to take in part of the neighbours' states, so its weight in the filled states and at the Fermi level can be too high.", "These states are calculated without spin–orbit coupling, which would split Ir 5d."], "caution": "The crystal's structure or ground state is in some doubt; see the notes after the results.", "structure": {"cell": {"a": 3.417}, "sites": [["Y", "1a", 0, 0, 0], ["Ir", "1b", 0.5, 0.5, 0.5]], "relaxed_in": "r²SCAN", "starting_structure": "a measured one from the Crystallography Open Database"}, "values": {"filled_shells": {"Y 4d": {"electrons_per_atom": 2.1, "centre_eV": -2.95, "lower_mark_eV": -4.6, "upper_mark_eV": -1.1}, "Ir 5d": {"electrons_per_atom": 8.1, "centre_eV": -2.63, "lower_mark_eV": -3.8, "upper_mark_eV": -1.5}}, "states_at_the_fermi_level_per_eV_per_atom": 0.25, "shares_at_the_fermi_level_percent": {"Ir 5d": 61, "Y 4d": 22, "the rest": 16}, "states_at_the_fermi_level_per_eV_per_atom_of_its_element": {"Y 4d": 0.11, "Ir 5d": 0.31}}, "ground_state": {"method": "r²SCAN", "program": "our DFT code", "energy_above_hull_meV_per_atom": 0, "magnetic_order": "antiferromagnetic", "kind_of_order_is_decided_in_this_method": false}, "notes_on_the_results": {"notes": ["Within 1.5 eV of the Fermi level the density of states, per eV and atom and averaged over about 0.1 eV, is highest (0.88) at the lower end of that range. Within 1.5 eV of the Fermi level it is lowest (0.12) at −0.15 eV.", "The remaining notes are on the crystal's structure and ground state.", "The magnetic order is undecided, since the lowest states are too close to rank with confidence. DFT often gives a metal weak moments that the real one lacks, so this one's may not be real.", "In its magnetic order, a distortion strains the crystal by up to 0.9%, which is averaged out in the structure that is given."]}, "run_times": {"this_property": ["Our DFT code, r²SCAN single point with density of states (4 atoms, 600 k-points, 3,610-point k-mesh for the density of states, spin-polarised): 23 s on 4 vCPUs (AMD EPYC).", "Our DFT code, r²SCAN single point with density of states (4 atoms, 2,048 k-points, 3,610-point k-mesh for the density of states, spin-polarised): 10 s on 16 vCPUs (AMD EPYC).", "Together these used 4.2 vCPU-minutes."]}}